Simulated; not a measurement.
{"defect": "a vacancy of O", "passivant": "2 F", "place": "0.7 Å into the amorphous InGa₃Zn₂O₈ from interface 1, amorphous InGa₃Zn₂O₈ under amorphous HfO₂", "stack": "amorphous HfO₂ on amorphous InGa₃Zn₂O₈", "series": ["the passivants of one O vacancy (at O257, a vacancy of O) in a stack of amorphous HfO₂ on amorphous InGa₃Zn₂O₈, by the passivant", "2 F at the O vacancy of amorphous InGa₃Zn₂O₈ in a stack of amorphous HfO₂ on amorphous InGa₃Zn₂O₈, by its depth at interface 1, amorphous InGa₃Zn₂O₈ under amorphous HfO₂", "2 F, at the vacancy that O257 leaves in a stack of amorphous HfO₂ on amorphous InGa₃Zn₂O₈, and in stacks made from the same glass, by the channel's share of In among In and Ga"], "model": "The clean cell has 260 atoms and is 11.0 × 11.0 Å in the plane. It repeats 14 Å of amorphous InGa₃Zn₂O₈ and 12 Å of amorphous HfO₂, with no vacuum. The periodic stack has 14 Å of amorphous InGa₃Zn₂O₈ and 12 Å of amorphous HfO₂, with two abrupt interfaces and no hydrogen. Both glasses were melted and quenched together, with walls to keep their cations from mixing, on the learned potential NEP89, and then annealed on the learned potential PET-MAD, while a restraint kept the layers from polarising along the normal. This one was chosen from 8 that r²SCAN relaxed, by their energies, gaps, built-in fields and odd coordinations. It was quenched as InGaZnO₄, and Ga then replaced half of the In, evenly in depth and on the sites with fewer neighbours. r²SCAN aged it by keeping whichever of 601 local disturbances lowered it, and relaxed its atoms and its period at a fixed area. The glass rearranged on that replacement, with atoms moving by up to 2.3 Å, so a site may have other neighbours than in the InGaZnO₄ stack. It is one model of many possible local structures.", "method": "Plane-wave PAW DFT in our DFT code, with waves that fade out about a cutoff of 510 eV and end at 561, the one k-point (¼, ¼, ¼) and 0.01 eV of Gaussian smearing. The meta-GGA r²SCAN and the screened hybrid HSE06 each relaxed all the atoms, at a fixed lattice. The learned potential PET-MAD, which knows no charge, relaxed 50 starts of the bare defect and 56 with the passivant, and proposed their forms. Rough neutral single points, and then the relaxed states' orbitals, suggested which charges could be stable with the Fermi level between about 0.0 and 4.5 eV on HSE06's scale below. No charge past ±4 was tried, nor past ±2 in a cell that differs from the clean one only by an O atom or an added H. r²SCAN relaxed the likeliest forms, and any that were built by rule, with the charge +2, +1 or 0 when bare and +2, +1 or 0 with the passivant. In each charge that the bare defect or the passivated one held, it also relaxed any new form among the lowest two that another learned potential found from those forms and 32 or more distortions. For the bare and the passivated defect that search had two rounds, whose starts and forms are counted together, repeats included. The second had more and other distortions, and handed up to twice as many forms to r²SCAN. HSE06 relaxed the lowest of them, and further starts. Each charge's lowest state was then solved again with a free spin and a search for lower electronic states. A charge counts only if it stays at the defect, and its periodic images are removed by this study's own solution of Komsa and Pasquarello's model for layered dielectrics. The single points are only of the charges that HSE06 holds. So small a cell can't show a shallow level. A layer's band edges are calculated apart, in the same functional on a k-mesh, and lined up by the potential at its inner atoms. They are the bulk material's, and lack a thin layer's confinement, though a monolayer's are those of the lone sheet. A crystal's have r²SCAN's shift from spin–orbit coupling, which nothing else has, and a glass's lie in the tails of its bands. No energy has vibrations or temperature.", "known_errors": "Against 10 measured activation energies of H₂'s reaction with dangling bonds and of the H's loss, with zero-point terms, HSE06 was 0.35 eV off on average (16% of their size). That missed our marks, but beat predicting no change between like cases. The others' mean misses were: HISS 0.36 eV (17%), r²SCAN 0.39 eV (18%). At the Si and Ge of a channel, its barriers counted from H₂ in the gas were on average 0.33 eV too low (21%), and its energies to free an H atom 0.48 eV too high (18%). Some of the measured barriers count from H₂ dissolved in the oxide, which could move that first error by 0.1 eV (6%) either way. Those are all in Si, SiGe, SiC or SiO₂, and no other material's, passivant's or step's energy was checked. r²SCAN's anharmonic X–H stretches were on average 2.6% from 12 measured ones, some of them on free surfaces. That failed our check, as it did no better between like cases than predicting no change. Against 10 measured levels of dangling bonds at Si and SiC under SiO₂, HSE06 was 0.58 eV off on average (28% of the gap). That failed our check, as it did no better between like cases than predicting no change. On Si its +1/0 levels were on average 0.31 eV too low (28%), and its 0/−1 levels 0.13 eV too high (12%). On SiC those of a C adatom over a second-layer C, which may not be the measured centre, were 2.01 eV too high (62%). Against 46 measured levels of main-group defects in bulk crystals, placed in the middle of such stacks' channels, HSE06 gave a value for 43, and was 0.13 eV off on average (7% of the gap). That missed our marks, but beat predicting no change between like cases. Against 24 measured levels of transition metals placed likewise, HSE06 was 0.18 eV off on average (13% of the gap). That passed our check. Against 9 measured levels in insulators, which are less surely assigned, HSE06 gave a value for 7, and was 0.54 eV off on average (8% of the insulator's calculated gap), mostly too low. That missed our marks, but beat predicting no change between like cases. Against 36 measured valence offsets at insulators, HSE06 was 0.73 eV off on average (36% of their size), mostly too low. That missed our marks, but beat predicting no change between like cases. HSE06's isotropic hyperfine couplings were a median of 22% from 9 measured ones. That missed our marks, but beat predicting no change between like cases. A 4×4 k-mesh moved r²SCAN's formation energies of seven defects by up to 0.03 eV (about 1%) in a stack on Si that is 12 Å wide, and a Si vacancy's by 0.18 eV (about 5%) in one of 11 Å. The search for forms had one round unless the method says two, and it can miss a lower one, above all in a glass. After one round, a harder search put some charge over 0.1 eV lower in r²SCAN in 18 of 70 random defects, by 0.55 eV on average (19% of those formation energies) and up to 1.3. After two, a third round did so in 8 of 50 others, by 0.47 eV on average (23% of those formation energies) and up to 1.0. A state with fewer than two unpaired electrons had our DFT code's light search for lower electronic states, and its standard one lowered none of 180 such states. In 139 defects, VASP's r²SCAN levels on the same structures differed by 0.02 eV on average (0.8% of the first layer's HSE06 gap). In 73 cases drawn at random, a wider search from another seed found a passivated form over 0.1 eV lower in r²SCAN for 21, by up to 3.44 eV (74% of its binding energy). In 69 cases, VASP's r²SCAN binding energy on the same structures differed by 0.03 eV on average (0.5%).", "notes": ["The lone interstitial: In HSE06's charge −1 it brings the new bonds Ga30–O66, Zn42–F261 and Zn48–F261. Charge +1 is lower in part of the gap, with holes in a new bond between two of the stack's anions beside the F. At the valence edge only the ion is used, since such a glass can trap holes in that way by itself.", "In HSE06 the valence band of amorphous HfO₂ reaches into the gap of amorphous InGa₃Zn₂O₈, to 0.54 eV, so a level or a Fermi level under that lies in that band.", "Bare: In r²SCAN charge +2 lies 0.56 eV lower, by its relaxation alone, once the defect has moved to a site nearby, which isn't counted here.", "Bare: In HSE06 these atoms have left their sites in the clean stack, by up to 1.5 Å: in charge +1, Zn51. The energies and levels of such a charge include that rearrangement.", "Bare: No vacancy was annealed. An ionic glass can close up around an ionised one, so charge +2 may reach lower forms, which would raise its levels. In two bulk cells of amorphous IGZO, anneals gained 0.5 to 0.9 eV, though much of that may have been the glass's own ageing.", "Bare: A level within about 1 eV of an edge of amorphous InGa₃Zn₂O₈ may be that of a carrier which the glass traps by itself, beside the defect.", "Bare: At a level outside the gap of amorphous InGa₃Zn₂O₈, one of the two charges would in time give its carrier to those bands. It stays at the defect here, since this thin cell's gap is wider or its own atoms hold it.", "With the passivant: Other charges were tried only in r²SCAN, which gave none that HSE06 took up. This cell can't show a shallow level.", "Bare: In HSE06's charge +2 and +1 the atoms that have moved or rebonded reach nearly or right across the cell, so that form may need its own periodic images. "], "conventions": "Edges, levels and orbitals count from each functional's own valence edge of amorphous InGa₃Zn₂O₈, where that layer comes nearest to the bare defect, though a lone interstitial inside that layer counts from the edge at its own place. A built-in field makes that edge vary with depth, which moves any energy that changes the charge. A binding energy is what it takes to remove the passivant, and a reaction energy is negative where passivation gives energy off. An energy at an edge or at mid-gap has the Fermi level there in amorphous InGa₃Zn₂O₈, and each defect in its lowest held charge. Atoms keep their numbers in the clean stack, added ones follow those, and z runs across the layers. Each near atom is at its periodic image nearest the defect, so a bond may cross the cell's edge. An IAO charge is an atom's charge in our DFT code's intrinsic atomic orbitals.", "band_edges_eV": {"HSE06": {"amorphous InGa₃Zn₂O₈": {"valence": 0.0, "conduction": 2.86}, "amorphous HfO₂": {"valence": 0.54, "conduction": 6.09}}, "HISS": {"amorphous InGa₃Zn₂O₈": {"valence": 0.0, "conduction": 3.81}, "amorphous HfO₂": {"valence": 0.57, "conduction": 6.93}}, "TASK": {"amorphous InGa₃Zn₂O₈": {"valence": 0.0, "conduction": 2.71}, "amorphous HfO₂": {"valence": 0.4, "conduction": 5.72}}, "r²SCAN": {"amorphous InGa₃Zn₂O₈": {"valence": 0.0, "conduction": 1.71}, "amorphous HfO₂": {"valence": 0.43, "conduction": 4.88}}}, "binding_energy_eV": {"against 2 free F atoms": {"with both in charge 0": {"HSE06": 8.96, "HISS": 9.37, "r²SCAN": 9.47}, "at the valence edge": {"HSE06": 2.85, "HISS": 2.02, "r²SCAN": 5.22}, "at mid-gap": {"HSE06": 5.71, "HISS": 5.83, "r²SCAN": 6.93}, "at the conduction edge": {"HSE06": 8.57, "HISS": 9.37, "r²SCAN": 8.64}}, "against 2 separate atoms of interstitial F, as found at one place 5.4 Å into the amorphous InGa₃Zn₂O₈": {"at the valence edge, with that as the fluoride ion": {"HSE06": 1.96, "r²SCAN": 1.77}, "at mid-gap, with that as the fluoride ion": {"HSE06": 1.96, "r²SCAN": 1.77}, "at the conduction edge, with that as the fluoride ion": {"HSE06": 1.96, "r²SCAN": 1.77}, "at mid-gap, with that in its lowest charge, which in HSE06 is +1": {"HSE06": 0.88, "r²SCAN": 1.77}}}, "reaction_energy_at_mid-gap_eV": {"exchanging atoms with F₂ molecules": {"HSE06": -4.16, "HISS": -4.53, "r²SCAN": -5.22}, "from 2 HF, giving off H₂": {"HSE06": 1.65, "HISS": 1.55, "r²SCAN": 0.41}}, "effect on the gap of amorphous InGa₃Zn₂O₈": {"bare, it has the charge +2 across the gap, as a fixed charge or an ionised donor; with the passivant, it is neutral across the gap": ["HSE06", "r²SCAN"], "bare, it has a deep level in the gap; with the passivant, it is neutral across the gap": ["HISS"]}, "lowest_held_charges_as_the_Fermi_level_rises_through_that_gap": {"bare": {"HSE06": ["+2"], "HISS": ["+2", "0"], "TASK": ["+2", "0"], "r²SCAN": ["+2"]}, "passivated": {"HSE06": ["0"], "HISS": ["0"], "r²SCAN": ["0"]}}, "charge_transition_levels_eV": {"bare": {"+2/+1, which are never the lowest together in HSE06": {"HSE06": 3.78, "HISS": 4.43, "TASK": 3.13, "r²SCAN": 2.78}, "+2/0": {"HSE06": 3.06, "HISS": 3.67, "TASK": 2.46, "r²SCAN": 2.12}, "+1/0, which are never the lowest together in HSE06": {"HSE06": 2.33, "HISS": 2.91, "TASK": 1.78, "r²SCAN": 1.46}}, "passivated": "No deep level was found."}, "agreement_of_the_functionals": {"spread_of_the_binding_energy_at_mid-gap": "1.22 eV, or 21% of HSE06's binding energy", "all_give_the_reaction_with_the_elements_one_sign": true, "all_give_one_effect_on_the_gap": false}, "bare_at_mid-gap_in_HSE06": [{"charge": "+2", "net_spin_moment_mu_B": 0, "atoms": [{"atom": "Ga11", "bonds_angstrom": {"O191": 1.793, "O78": 1.828, "O130": 1.853, "O195": 1.857}, "bond_angles_degrees": [93.6, 105.1, 107.7, 107.9, 118.6, 120.1], "iao_charge": 1.04, "iao_charge_in_the_clean_stack": 1.04}, {"atom": "Zn51", "bonds_angstrom": {"O78": 1.907, "O114": 1.94, "O209": 1.998}, "bond_angles_degrees": [82.4, 122.3, 143.4], "iao_charge": 1.52, "iao_charge_in_the_clean_stack": 1.54}, {"atom": "Hf174", "bonds_angstrom": {"O201": 1.944, "O130": 2.005, "O117": 2.008, "O210": 2.015, "O89": 2.229}, "iao_charge": 1.56, "iao_charge_in_the_clean_stack": 1.57}, {"atom": "Ga2", "bonds_angstrom": {"O195": 1.822, "O249": 1.838, "O212": 1.841, "O90": 1.854}, "bond_angles_degrees": [92.0, 92.6, 101.4, 118.3, 120.7, 131.3], "iao_charge": 1.05, "iao_charge_in_the_clean_stack": 1.06}, {"atom": "O78", "bonds_angstrom": {"Ga11": 1.828, "Zn51": 1.907, "In28": 2.156}, "bond_angles_degrees": [100.9, 121.7, 127.4], "iao_charge": -0.95, "iao_charge_in_the_clean_stack": -0.8}, {"atom": "O91", "bonds_angstrom": {"Hf147": 1.966, "Hf144": 2.067, "In23": 2.473}, "bond_angles_degrees": [83.8, 104.5, 149.4], "iao_charge": -0.77, "iao_charge_in_the_clean_stack": -0.76}, {"atom": "Ga15", "bonds_angstrom": {"O237": 1.832, "O182": 1.834, "O82": 1.88, "O218": 1.896}, "bond_angles_degrees": [86.6, 97.2, 102.2, 119.1, 119.7, 128.0], "iao_charge": 1.06, "iao_charge_in_the_clean_stack": 1.03}, {"atom": "O195", "bonds_angstrom": {"Ga2": 1.822, "Ga11": 1.857, "Hf144": 2.59}, "bond_angles_degrees": [89.9, 110.0, 133.6], "iao_charge": -0.82, "iao_charge_in_the_clean_stack": -0.8}], "distances_across_the_defect_angstrom": {"Ga11–Hf174": 3.19, "Ga11–Zn51": 3.26, "Zn51–Hf174": 4.04}, "new_bonds_angstrom": {"Ga11–O195": 1.86, "Zn51–O78": 1.91, "Zn60–O213": 2.15, "O64–Hf173": 2.15, "O89–Hf174": 2.23, "O136–Hf147": 2.67, "Hf166–O184": 2.74, "Hf171–O255": 2.38}, "broken_bonds_angstrom": {"Ga2–O78": 3.55, "Ga2–O91": 3.08, "Ga15–O195": 2.67, "In23–O114": 3.1, "Zn51–O196": 3.35, "O97–Hf178": 2.84, "O117–Hf164": 3.42, "O129–Hf179": 2.95, "O140–Hf179": 3.01, "Hf143–O195": 2.88, "Hf171–O182": 3.12}, "largest_move_of_a_host_atom_angstrom": {"within 5 Å": 1.29, "beyond": 0.55}, "included_correction_for_periodic_images_eV": 0.12}], "passivated_in_HSE06": [{"charge": "0", "net_spin_moment_mu_B": 0, "atoms": [{"atom": "F261", "bonds_angstrom": {"Hf161": 1.973}, "iao_charge": -0.53}, {"atom": "F262", "bonds_angstrom": {"Ga11": 1.909, "Zn51": 1.968, "Hf174": 2.716}, "bond_angles_degrees": [85.5, 118.8, 155.4], "iao_charge": -0.59}, {"atom": "Ga11", "bonds_angstrom": {"O191": 1.756, "O78": 1.771, "O130": 1.826, "F262": 1.909}, "bond_angles_degrees": [91.8, 100.6, 108.7, 110.7, 113.0, 125.6], "iao_charge": 1.1, "iao_charge_in_the_clean_stack": 1.04}, {"atom": "Zn51", "bonds_angstrom": {"F262": 1.968, "O114": 1.99, "O209": 2.03, "O196": 2.067}, "bond_angles_degrees": [84.0, 85.9, 91.3, 97.1, 135.7, 138.1], "iao_charge": 1.56, "iao_charge_in_the_clean_stack": 1.54}, {"atom": "Hf174", "bonds_angstrom": {"O201": 1.928, "O210": 1.962, "O130": 2.015, "O117": 2.086, "O89": 2.226, "F262": 2.716}, "iao_charge": 1.57, "iao_charge_in_the_clean_stack": 1.57}, {"atom": "O64", "bonds_angstrom": {"Hf146": 2.097, "Hf173": 2.127, "Hf159": 2.213}, "bond_angles_degrees": [98.3, 100.8, 149.4], "iao_charge": -0.8, "iao_charge_in_the_clean_stack": -0.82}, {"atom": "Hf180", "bonds_angstrom": {"O139": 2.067, "O199": 2.074, "O87": 2.078, "O239": 2.096, "O92": 2.169, "O246": 2.218}, "iao_charge": 1.6, "iao_charge_in_the_clean_stack": 1.6}, {"atom": "O89", "bonds_angstrom": {"Hf172": 2.123, "Hf147": 2.144, "Hf174": 2.226}, "bond_angles_degrees": [97.4, 124.8, 137.4], "iao_charge": -0.83, "iao_charge_in_the_clean_stack": -0.81}], "distances_across_the_defect_angstrom": {"Ga11–Hf174": 3.2, "Ga11–Zn51": 3.34, "Zn51–Hf174": 4.58}, "new_bonds_angstrom": {"Ga11–F262": 1.91, "Zn51–F262": 1.97, "Zn60–O213": 2.11, "O64–Hf173": 2.13, "O89–Hf174": 2.23, "O136–Hf147": 2.71, "Hf161–F261": 1.97, "Hf174–F262": 2.72}, "broken_bonds_angstrom": {"O64–Hf180": 2.92, "O89–Hf173": 2.93, "O109–Hf147": 3.1}, "largest_move_of_a_host_atom_angstrom": {"within 5 Å": 0.75, "beyond": 0.52}, "included_correction_for_periodic_images_eV": 0.0, "near_atoms_angstrom": {"F262": [-0.03, 0.93, 0.05], "Zn51": [1.13, 0.39, -1.43], "F261": [-0.11, -2.04, -0.19], "O114": [2.3, -0.85, -0.39], "O210": [-0.4, -0.98, 2.28], "Ga11": [-1.49, 2.11, -0.3], "Hf161": [1.17, -2.05, 1.31], "Hf174": [-0.99, 0.86, 2.6], "O78": [-2.61, 1.01, -1.12], "O209": [1.13, -1.11, -2.8], "O130": [-1.85, 2.3, 1.48], "O117": [0.81, 1.89, 2.83], "Ga33": [2.33, -2.1, -1.82], "O63": [-3.18, -1.92, 0.03], "O104": [-1.49, -2.48, -2.41], "O191": [-0.85, 3.61, -0.97], "O196": [2.76, 1.13, -2.47], "O89": [-3.01, -0.07, 2.68], "O213": [2.23, -3.45, -0.61], "O229": [-0.07, -3.47, 2.42], "Hf173": [-1.45, -2.41, 3.5], "Zn55": [-2.64, -3.68, 0.73], "Hf147": [-4.38, -0.99, 1.31], "O201": [-1.0, 1.09, 4.51], "Ga19": [-1.25, -4.25, -2.16], "O76": [-1.68, -4.73, -0.46], "O139": [-0.12, -1.81, 4.92], "Hf172": [-4.3, -0.02, 4.36], "Hf146": [0.05, -5.23, 3.54], "O64": [-1.41, -4.21, 4.64], "O239": [1.21, -4.38, 5.18], "O92": [0.83, -0.91, 7.06], "Hf180": [0.43, -2.98, 6.54], "O246": [-1.47, -2.06, 7.2], "Hf159": [-2.49, 5.1, 5.57], "O87": [2.34, -3.18, 7.33], "O199": [0.1, -4.2, 8.18]}}], "higher_forms_with_the_passivant": {"charge 0": {"HSE06": [{"eV_higher": 0.09, "net_spin_moment_mu_B": 0, "new_bonds_angstrom": {"Ga11–O195": 1.97, "Zn51–O95": 2.24, "Zn51–F262": 1.96, "Zn60–O213": 2.09, "Hf161–F261": 2.02, "Hf174–F262": 2.2, "Hf178–O242": 2.45}, "broken_bonds_angstrom": {"Ga2–O195": 2.65, "Zn60–O109": 2.61}}], "r²SCAN": [{"eV_higher": 0.03, "net_spin_moment_mu_B": 0, "new_bonds_angstrom": {"Ga11–O195": 1.98, "Zn51–O95": 2.17, "Zn51–F262": 1.96, "Zn60–O213": 2.12, "Hf161–F261": 2.09, "Hf174–F262": 2.19, "Hf178–O242": 2.38}, "broken_bonds_angstrom": {"Ga2–O195": 2.67, "In28–O90": 3.24, "Zn60–O109": 2.61}}, {"eV_higher": 0.15, "net_spin_moment_mu_B": 0, "new_bonds_angstrom": {"Ga11–O195": 1.93, "In28–F261": 2.1, "Zn51–F261": 1.96, "Zn51–F262": 2.02, "Hf174–F262": 2.09}, "broken_bonds_angstrom": {"Ga2–O91": 2.61, "Ga2–O195": 2.87, "In28–O90": 3.2}}]}}, "charges_tried_and_not_held_with_the_passivant": {"r²SCAN": {"+2": "a hole lay in the stack's own filled states, wholly or in part", "+1": "a hole lay in the stack's own filled states, wholly or in part"}}, "run_times": ["r²SCAN relaxation in our DFT code, 74 runs (259 to 261 atoms): 158 to 836 s each on 16 vCPUs (AMD EPYC, Intel Xeon).", "search of the defect's forms with the learned potential PET-MAD, 6 runs (259 to 261 atoms): 219 to 751 s each on 16 vCPUs (AMD EPYC, Intel Xeon).", "r²SCAN single point with a search for lower states in our DFT code, 8 runs (259 to 261 atoms): 178 to 319 s each on 32 vCPUs (AMD EPYC, Intel Xeon).", "r²SCAN rough single points on the proposed forms in our DFT code, 14 runs (259 to 261 atoms): 50 to 390 s each on 16 vCPUs (AMD EPYC, Intel Xeon).", "relaxations with a learned potential, and not DFT, 14 runs (259 to 261 atoms): 9 to 17 s each on one shared H100.", "HSE06 relaxation in our DFT code, 9 runs (259 to 261 atoms): 405 to 2,720 s each on 32 vCPUs (AMD EPYC).", "HSE06 single point with a search for lower states in our DFT code (260 atoms): 1,134 s on 32 vCPUs (AMD EPYC).", "HSE06 single point with a search for lower states in our DFT code, 5 runs (259 to 261 atoms): 59 to 71 s each on one H200.", "HSE06 single point with a search for lower states in our DFT code, 2 runs (259 to 261 atoms): 65 to 78 s each on one H100.", "HISS single point with a search for lower states in our DFT code, 2 runs (259 atoms): 83 to 92 s each on one H200.", "HISS single point with a search for lower states in our DFT code (260 atoms): 1,857 s on 32 vCPUs (Intel Xeon).", "HISS single point with a search for lower states in our DFT code, 2 runs (259 to 261 atoms): 82 to 105 s each on one H100.", "TASK single point with a search for lower states in our DFT code, 4 runs (259 to 260 atoms): 219 to 338 s each on 32 vCPUs (AMD EPYC).", "HSE06 relaxation in our DFT code, 3 runs (261 atoms): 26 to 31 s each on one H200."]}